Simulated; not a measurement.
{"formula": "NiBi4", "space_group": "P4/nbm", "property": "optical response and colour of a metal", "method": {"name": "r²SCAN+rVV10", "program": "dft", "known_error": "In our tests on 21 metals, its reflectance near 633 nm missed the measured one by 4 percentage points in the median, but by 19 to 28 in copper, TiN and AuAl₂, and in an earlier test by 38 in VN."}, "notes": ["The spectrum is that of independent particles, without local fields or spin–orbit coupling. The free electrons' damping isn't calculated, but taken as 0.1 eV. The transitions between bands are smeared by 0.1 eV, and their lifetimes, which would smooth peaks and dips, are left out.", "A reflectance is a flat surface's at normal incidence, and the colour is that of its mirror reflection in daylight. They and ε are means over polarisations. The film is free-standing and has that mean ε, and the sunlight is AM1.5G. The sphere is far smaller than the wavelength, and a value for a range is a mean over photon energy.", "The lowest plasmon is taken as the first energy at which ε₁ rises through zero with an ε₂ under 2, or under 5 if that zero is sharp. The strongest peak of energy loss can lie far higher. Over 8 eV ε₁ often grazes zero, so the plasmon can be many eV wide, and another zero could have counted. Its energy hasn't been tested against measurement."], "values": {"unscreened_plasma_energy_of_free_electrons_eV": 4.99, "least_unscreened_plasma_energy_over_polarisations_eV": 4.93, "polarisation_of_plasmon_and_onset": "none, as they are those of the mean ε", "lowest_plasmon_eV": 14.79, "interband_onset_eV": null, "reflectance_percent": {"450 nm": 67, "550 nm": 67, "633 nm": 68, "650 nm": 69}, "permittivity_at_633_nm": {"ε1": -9.9, "ε2": 31}, "interband_ε2": {"0.5 eV": 92, "0.75 eV": 66, "1 eV": 57, "1.25 eV": 41, "1.5 eV": 39, "2 eV": 30, "3 eV": 18, "5 eV": 5.7}, "plasmonic_quality_−ε1/ε2_at_633_nm": 0.32, "colour_CIELAB": {"L*": 85, "a*": 0, "b*": 0, "C*": 0}, "sunlight_absorbed_by_an_opaque_piece_percent": 30, "daylight_through_a_10_nm_film_percent": 13, "width_of_hyperbolic_range_eV": 0.0, "absorption_of_a_small_sphere_in_water_um2_per_um3": {"400 to 700 nm": 10, "700 to 1350 nm": 3.0}, "mean_interband_ε2_from_800_to_2500_nm": 55}, "structure": {"origin_choice": 2, "cell": {"a": 6.519, "c": 6.299}, "sites": [["Ni", "2a", 0.25, 0.25, 0], ["Bi", "8m", 0.0638, 0.9362, 0.2466]], "relaxed_in": "r²SCAN+rVV10", "starting_structure": "a calculated one, made by putting other elements into a structure from the Materials Project or the Crystallography Open Database and relaxing it with the learned potential PET-OMat"}, "ground_state": {"method": "r²SCAN+rVV10", "program": "dft", "energy_above_hull_meV_per_atom": 98, "magnetic_order": "none"}, "notes_on_the_results": {"notes": ["The free electrons' plasma energy is 4.99 eV (5.0 across c and 4.9 along c). With the transitions between bands, the lowest plasmon lies at 14.79 eV, where the mean ε₁ rises through zero and ε₂, with the free electrons' part, is 0.58.", "The mean ε₂ of the transitions between bands is already over 1 at 0.3 eV, the lowest energy that is looked at, so no onset is given. A clear window, in which it stays under 1 just above the plasmon, is looked for only where the plasmon lies under 5 eV.", "The absorption of a small sphere of it in water has no strong, clear peak between 0.5 and 5 eV, but rises to 67 μm² per μm³ by 5 eV. The sphere's plasmon needs ε₁ near −3.5 and a small ε₂.", "From 1.30 eV to 1.62 eV, ε₁ is negative for one polarisation and positive for another. But to count as hyperbolic it has to be larger in size than ε₂ in both, and no such range is 0.05 eV wide. Within that stretch it comes nearest at 1.48 eV, where ε is 3.4 + 43i across c and −28 + 34i along c."]}, "run_times": {"this_property": ["r²SCAN+rVV10 single point with independent-particle optics (10 atoms, 250 k-points, 164 bands, k·p interpolation between the k-points): 2.5 min on 4 vCPUs (AMD EPYC)."]}}